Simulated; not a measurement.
{"title": "On amorphous HfO₂ with 6.7 F per nm², one Hf atom takes 2 OCH₃ in exchange for the surface's halide", "sort": "ligand exchange", "process": "A model of a step in thermal atomic layer etching. Materials and reagents are varied systematically, so this pair needn't be a known or workable etch.", "surface": "amorphous HfO₂ with 6.7 F per nm². The reacting atom is one of the top Hf atoms, chosen for its bonds to F. As prepared it has 5 F and 1 O as neighbours, of which 1 F is terminal. But the starting surface here is a rebuilt form that a search found, 0.21 eV below the prepared one in r²SCAN+rVV10, in which the Hf atom has 5 F and 1 O as neighbours. An O and an F beside that atom have traded sites.", "notation": "Each energy is that of its equation's right side less the left, so it's negative where energy is released. What isn't in square brackets is a gas.", "series": [{"series": "On fluorides and fluorinated surfaces, a metal atom takes 2 OCH₃ in exchange for the surface's halide", "what_changes": "the surface", "here": "amorphous HfO₂ with 6.7 F per nm²"}, {"series": "On surfaces of HfO₂ that end in a halide, a metal atom takes 2 OCH₃ in exchange for the surface's halide", "what_changes": "the face or the site", "here": "amorphous HfO₂ with 6.7 F per nm²"}, {"series": "On amorphous HfO₂ with 6.7 F per nm², one Hf atom takes 2 of an anionic ligand in exchange for the surface's halide", "what_changes": "the ligand", "here": "OCH₃"}, {"series": "On amorphous HfO₂ with 6.7 F per nm², one Hf atom takes one OCH₃ after another", "what_changes": "their number", "here": 2}], "method": {"slab": "The slab was cut from a glass that the learned potential PET-MAD-S 1.6 quenched from the melt, and that r²SCAN+rVV10 relaxed to zero stress. Its lower part is held, and carries three split water molecules. That potential placed the water, and annealed the slab, and r²SCAN+rVV10 then chose among several forms. The top's F atoms took the places of the hydroxyls from four split water molecules. For this record DFT relaxed all but the 49 held atoms of the slab's 97 (Hf₂₈H₆O₅₅F₈), in a periodic cell of 11.05 by 10.82 Å at 92° (1.19 nm²) that is 32.5 Å high.", "dft": "Plane-wave PAW DFT in our DFT code, with a cutoff of 570 eV (around which the plane waves fade out), the Γ point alone, Gaussian smearing of 0.02 eV and a dipole correction. Each gas is one molecule in a box, at the same cutoff. Structures were converged on r²SCAN+rVV10's own forces, to 0.03 eV/Å unless a doubt says otherwise, by our optimiser, in which a learned potential only chooses the next point. Each energy is then a single point with a search for lower electronic states, magnetic ones included. The values in HSE06-D3(BJ), rev-vdW-DF2, RPBE and ωB97M-V are such single points on r²SCAN+rVV10's structures, and not those methods' own minima or saddles. RPBE has no dispersion term, so can put a state that dispersion binds, as it does a large adsorbed molecule, far too high.", "search": "Each changed surface was searched with the potential PET-MAD-S 1.6, learned from r²SCAN without spin, with D3(BJ) added, in 144 to 528 relaxations from random starts, short hot dynamics, ligands placed anew and hops of anions. Only forms in which every ligand is whole and bonded to the reacting atom, and no other metal atom has moved by over 1.6 Å, were counted. Those counts include a deeper search, from new starts and with more moves of anions, for the surface with 2 OCH₃ on its Hf atom and 2 F fewer and the surface without its Hf atom and 4 F. The vacancy was also searched without the limit on moves, which gained 0.1 eV at most. More starts were then made from these states' forms and their relatives' (with other ligands, or more or fewer, on this slab or a like one), and most were first relaxed and ranked with a second learned potential. Such a start led DFT to the given form of [the starting surface], [the surface with 1 OCH₃ on its Hf atom and 1 F fewer] and [the surface with 2 OCH₃ on its Hf atom and 2 F fewer]. This record's counts and times leave out that ranking, and the starts that weren't kept. Molecules' shapes and spins were searched with the learned potential OrbMol-v2. DFT relaxed the lowest one or few of each, and its own lowest is given. A lower form may exist."}, "known_errors": ["This sort missed our check against the temperatures at which chlorosilanes and TiCl₄ begin to etch fluoride powders, which tests only an order. Over 17 cases, the energy of an atom's whole removal from one flat face in r²SCAN+rVV10 put 28 of 38 like pairs (74%) in the measured order, where the mark was 75% and chance gives 50%. Those cases rest on seven slabs, and no other ligand or sort of surface was tested.", "A search with twice the effort and another seed led DFT to a form of one of the changed surfaces over 0.1 eV lower in 11 of 46 repeated cases (by up to 1.33 eV). Those repeats were made without any deeper search. On halides, slabs with 1.5 to 2.1 times the atoms changed 12 cases' energies by 0.076 eV on average (2.1% of their mean size), and by at most 0.22. VASP, on the same structures and where it found the same total moments, changed 26 cases' energies by 0.035 eV on average (1.3% of their mean size), and by at most 0.18. A finer k-mesh changed 24 cases' energies by 0.007 eV on average (0.2% of their mean size), and by at most 0.08.", "With two or more ligands on the atom, one search alone can miss a far lower form. ", "Molecules and crystals passed our check of the changes between like cases, against measured or tabulated enthalpies, which include the vibrations that these energies lack. r²SCAN+rVV10's mean errors, with their shares of the enthalpies' mean size, were 0.17 eV (5%) for 19 sublimations of halides, 0.10 eV (9%) for 13 gaseous dimers and adducts, 0.31 eV (33%) for 9 gas reactions that each exchange two to four F for Cl (half of it from InF₃ alone) and 0.33 eV (35%) for 4 reactions that form gaseous acetylacetonates. In the first two groups its values mostly lie above the enthalpies. On r²SCAN+rVV10's structures the four shares were 4, 8, 50 and 52% in HSE06-D3(BJ); 11, 10, 39 and 46% in rev-vdW-DF2; 43, 42, 41 and 53% in RPBE; 4, 5, 35 and 24% in ωB97M-V.", "Energies are electronic ones, extrapolated to no smearing, with no zero-point, thermal or entropy terms and no spin–orbit coupling. They hold for this slab and coverage, and the slab's size wasn't varied for this case.", "These are differences between minima. No barrier was calculated, nor any decomposition of the ligands, and each gas is the one written molecule, though some would condense or form larger ones."], "doubts": ["This is one patch of 1.2 nm² of one glass, whose sites differ from each other and from other patches'."], "values": [{"quantity": "energy to take up the last ligand from its acid", "definition": "[the surface with 1 OCH₃ on its Hf atom and 1 F fewer] + CH₃OH → [the surface with 2 OCH₃ on its Hf atom and 2 F fewer] + HF", "eV": {"r²SCAN+rVV10": 0.18, "HSE06-D3(BJ)": 0.14, "rev-vdW-DF2": 0.18, "RPBE": 0.55, "ωB97M-V": 0.13}, "agreement": "The 4 methods with dispersion agree on the sign, and span 0.05 eV, or 28% of r²SCAN+rVV10's value. RPBE, without dispersion, has the same sign as r²SCAN+rVV10."}, {"quantity": "energy for the atom to leave with its ligands", "definition": "[the surface with 2 OCH₃ on its Hf atom and 2 F fewer] → [the surface without its Hf atom and 4 F] + HfF₂(OCH₃)₂", "eV": {"r²SCAN+rVV10": 5.12, "HSE06-D3(BJ)": 4.87, "rev-vdW-DF2": 4.2, "RPBE": 2.06, "ωB97M-V": 5.3}, "agreement": "The 4 methods with dispersion agree on the sign, and span 1.10 eV, or 21% of r²SCAN+rVV10's value. RPBE, without dispersion, has the same sign as r²SCAN+rVV10."}, {"quantity": "energy for the atom to leave as its plain halide", "definition": "[the starting surface] → [the surface without its Hf atom and 4 F] + HfF₄", "eV": {"r²SCAN+rVV10": 4.53, "HSE06-D3(BJ)": 4.27, "rev-vdW-DF2": 3.63, "RPBE": 1.97, "ωB97M-V": 4.66}, "agreement": "The 4 methods with dispersion agree on the sign, and span 1.03 eV, or 23% of r²SCAN+rVV10's value. RPBE, without dispersion, has the same sign as r²SCAN+rVV10."}, {"quantity": "energy of the whole removal from this site", "definition": "[the starting surface] + 2 CH₃OH → [the surface without its Hf atom and 4 F] + HfF₂(OCH₃)₂ + 2 HF", "eV": {"r²SCAN+rVV10": 5.33, "HSE06-D3(BJ)": 4.98, "rev-vdW-DF2": 4.38, "RPBE": 2.88, "ωB97M-V": 5.41}, "agreement": "The 4 methods with dispersion agree on the sign, and span 1.03 eV, or 19% of r²SCAN+rVV10's value. RPBE, without dispersion, has the same sign as r²SCAN+rVV10."}, {"quantity": "energy to take up the last ligand from another reagent", "definition": "[the surface with 1 OCH₃ on its Hf atom and 1 F fewer] + Si(CH₃)₃(OCH₃) → [the surface with 2 OCH₃ on its Hf atom and 2 F fewer] + SiF(CH₃)₃", "eV": {"r²SCAN+rVV10": -0.37, "HSE06-D3(BJ)": -0.37, "rev-vdW-DF2": -0.33, "RPBE": -0.07, "ωB97M-V": -0.39}, "agreement": "The 4 methods with dispersion agree on the sign, and span 0.06 eV, or 16% of r²SCAN+rVV10's value. RPBE, without dispersion, has the same sign as r²SCAN+rVV10."}, {"quantity": "energy of the whole removal from this site by that reagent", "definition": "[the starting surface] + 2 Si(CH₃)₃(OCH₃) → [the surface without its Hf atom and 4 F] + HfF₂(OCH₃)₂ + 2 SiF(CH₃)₃", "eV": {"r²SCAN+rVV10": 4.24, "HSE06-D3(BJ)": 3.96, "rev-vdW-DF2": 3.38, "RPBE": 1.65, "ωB97M-V": 4.38}, "agreement": "The 4 methods with dispersion agree on the sign, and span 1.00 eV, or 24% of r²SCAN+rVV10's value. RPBE, without dispersion, has the same sign as r²SCAN+rVV10."}], "notes": ["Around the vacancy, 1 of the surface's own O has changed site. That state's energy includes this, on which the methods can differ much."], "states": {"about": "All of these are r²SCAN+rVV10's, unless a key names another method. An atom's number is its place in the cell, and a bonded neighbour is any atom within about 1.3 times the sum of the covalent radii. A slab's gap and edges are those of the whole thin slab at its k-points, surface states and underside included, so they aren't the material's own. Where a molecule has no bound empty level, its LUMO is a state of its box. The dipole is the whole cell's, and is positive where its positive end is on top. Numbers differ from state to state. Positions are those of the reacting atom, its ligands and their bonded neighbours, or of the atoms around a vacancy, with the vacuum along +z.", "each": [{"state": "the starting surface", "formula": "Hf₂₈H₆O₅₅F₈", "other_starts_relaxed_by_dft_lie_higher_by_eV": [0.21], "bonded_neighbours_Å": {"Hf55": "F97 1.88, F72 2.07, F94 2.12, F96 2.16, F95 2.20, O81 1.94"}, "bonds_that_tie_it_to_the_surface_Å": {"Hf55": [1.94, 2.07, 2.12, 2.16, 2.2]}, "bader_charges_e": {"Hf55": 2.83}, "gap_eV": {"r²SCAN+rVV10": 4.42, "HSE06-D3(BJ)": 5.53}, "band_edges_from_the_vacuum_eV": {"r²SCAN+rVV10": {"highest_filled": -7.47, "lowest_empty": -3.05}, "HSE06-D3(BJ)": {"highest_filled": -8.19, "lowest_empty": -2.66}}, "dipole_e_Å": -0.63, "positions_Å": "Hf55 4.42 5.08 17.03; F72 5.22 3.18 17.17; O81 6.02 6.02 16.47; F94 3.00 6.65 17.15; F95 2.74 3.65 16.98; F96 3.51 5.46 15.11; F97 4.49 5.29 18.90"}, {"state": "the surface with 1 OCH₃ on its Hf atom and 1 F fewer", "formula": "Hf₂₈CH₉O₅₆F₇", "other_starts_relaxed_by_dft_lie_higher_by_eV": [0.22, 0.23, 0.51, 0.55], "bonded_neighbours_Å": {"Hf55": "F96 1.89, F72 2.10, F94 2.14, F95 2.21, O81 1.94, O97 2.14"}, "bonds_that_tie_it_to_the_surface_Å": {"Hf55": [1.94, 2.1, 2.14, 2.21]}, "ligands'_bonds_to_metal_atoms_Å": ["OCH₃: O97–Hf55 2.14, O97–Hf84 2.12"], "rise_from_its_starting_place_Å": 0.0, "bader_charges_e": {"Hf55": 2.81, "O97": -1.26, "sum over the ligands": -0.65}, "gap_eV": {"r²SCAN+rVV10": 4.43, "HSE06-D3(BJ)": 5.54}, "dipole_e_Å": -0.34}, {"state": "the surface with 2 OCH₃ on its Hf atom and 2 F fewer", "formula": "Hf₂₈C₂H₁₂O₅₇F₆", "other_starts_relaxed_by_dft_lie_higher_by_eV": [0.11, 0.35, 0.35, 0.44], "bonded_neighbours_Å": {"Hf55": "F95 1.90, F93 2.14, F94 2.20, O80 1.95, O101 2.12, O96 2.18"}, "bonds_that_tie_it_to_the_surface_Å": {"Hf55": [1.95, 2.14, 2.2]}, "ligands'_bonds_to_metal_atoms_Å": ["OCH₃: O96–Hf55 2.18, O96–Hf83 2.10", "OCH₃: O101–Hf55 2.12, O101–Hf73 2.16"], "rise_from_its_starting_place_Å": 0.0, "bader_charges_e": {"Hf55": 2.79, "O96": -1.26, "O101": -1.26, "sum over the ligands": -1.33}, "gap_eV": {"r²SCAN+rVV10": 4.42, "HSE06-D3(BJ)": 5.53}, "band_edges_from_the_vacuum_eV": {"r²SCAN+rVV10": {"highest_filled": -6.76, "lowest_empty": -2.34}, "HSE06-D3(BJ)": {"highest_filled": -7.48, "lowest_empty": -1.95}}, "dipole_e_Å": -0.16, "positions_Å": "Hf55 4.40 5.09 17.03; Hf73 4.80 1.53 15.94; O80 6.04 6.00 16.49; Hf83 1.89 6.95 15.41; F93 3.51 5.49 15.13; F94 2.73 3.65 16.97; F95 4.51 5.34 18.92; O96 2.99 6.73 17.19; C97 2.81 7.52 18.39; H98 2.42 6.89 19.19; H99 3.77 7.93 18.69; H100 2.11 8.33 18.18; O101 5.24 3.16 17.29; C102 6.47 3.10 18.06; H103 6.68 2.07 18.35; H104 6.36 3.72 18.95; H105 7.30 3.45 17.44"}, {"state": "CH₃OH", "formula": "CH₄O", "bonded_neighbours_Å": {"H1": "O2 0.96"}, "bader_charges_e": {"H1": 0.56, "O2": -1.11}}, {"state": "HF", "formula": "HF", "bonded_neighbours_Å": {"H1": "F2 0.92"}, "bader_charges_e": {"H1": 0.72, "F2": -0.72}}, {"state": "the surface without its Hf atom and 4 F", "formula": "Hf₂₇H₆O₅₅F₄", "other_starts_relaxed_by_dft_lie_higher_by_eV": [0.21, 0.35, 0.42], "bonded_neighbours_Å": {"F92": "Hf82 1.91", "Hf82": "F92 1.91, O81 1.96, O67 1.99, O76 2.11, O54 2.18", "Hf77": "O23 2.00, O51 2.01, O73 2.07, O76 2.15, O53 2.24, O64 2.26", "Hf72": "O23 1.98, O57 1.99, O51 2.07, O65 2.08, F80 2.23, F75 2.34", "Hf70": "F69 1.89, O55 2.01, O78 2.05, O60 2.07, O66 2.11", "Hf24": "O44 2.00, O64 2.01, O25 2.02, O51 2.08, O10 2.11, O79 2.23", "O79": "Hf48 1.99, Hf38 2.20, Hf24 2.23", "Hf38": "O34 1.99, O29 2.05, O10 2.09, O55 2.13, O79 2.20, O83 2.29, O44 2.34"}, "gap_eV": {"r²SCAN+rVV10": 4.35, "HSE06-D3(BJ)": 5.45}, "dipole_e_Å": -0.44, "positions_Å": "Hf24 4.00 3.95 12.77; Hf38 6.21 5.76 11.69; Hf70 7.59 6.55 15.21; Hf72 4.60 1.57 15.97; Hf77 2.01 3.12 15.26; O79 4.14 6.14 12.36; Hf82 1.89 7.03 15.51; F92 3.17 6.84 16.91"}, {"state": "HfF₂(OCH₃)₂", "formula": "HfC₂H₆O₂F₂", "bonded_neighbours_Å": {"Hf1": "O9 1.90, O4 1.90, F2 1.91, F3 1.91"}, "bader_charges_e": {"Hf1": 2.7, "F2": -0.72, "F3": -0.72, "O4": -1.26, "O9": -1.26}, "homo_lumo_gap_eV": {"r²SCAN+rVV10": 6.67, "HSE06-D3(BJ)": 7.27}, "positions_Å": "Hf1 8.11 7.62 9.37; F2 9.79 6.82 8.96; F3 6.79 6.25 9.57; O4 8.26 8.58 10.99; C5 8.32 9.40 12.13; H6 8.02 10.42 11.88; H7 7.65 9.02 12.90; H8 9.34 9.42 12.52; O9 7.60 8.76 7.94; C10 7.24 9.71 6.98; H11 7.88 9.62 6.10; H12 6.20 9.55 6.67; H13 7.33 10.72 7.38"}, {"state": "HfF₄", "formula": "HfF₄", "bonded_neighbours_Å": {"Hf1": "F5 1.89, F2 1.89, F4 1.89, F3 1.89"}, "bader_charges_e": {"Hf1": 2.78, "F5": -0.69}}, {"state": "Si(CH₃)₃(OCH₃)", "formula": "SiC₄H₁₂O", "bonded_neighbours_Å": {"Si1": "O14 1.65, C6 1.86, C10 1.87, C2 1.87"}, "bader_charges_e": {"Si1": 3.05, "C10": -0.73, "O14": -1.42}}, {"state": "SiF(CH₃)₃", "formula": "SiC₃H₉F", "bonded_neighbours_Å": {"Si1": "F2 1.61, C11 1.86, C3 1.86, C7 1.86"}, "bader_charges_e": {"Si1": 3.06, "F2": -0.88, "C11": -0.75}}]}, "run_times": ["r²SCAN+rVV10 relaxation in our DFT code, with the learned potential PET-MAD choosing the steps, 22 runs (92 to 105 atoms): 44 to 225 s each on 16 vCPUs (AMD EPYC, AMD EPYC 9755, Intel Xeon, Intel Xeon 6975P-C).", "r²SCAN+rVV10 single point in our DFT code, with a search for lower electronic states, 22 runs (92 to 105 atoms): 86 to 489 s each on 16 vCPUs (AMD EPYC, AMD EPYC 9755, Intel Xeon).", "search for low forms with the learned potential PET-MAD and D3(BJ), 6 runs (92 to 105 atoms): 801 to 3,118 s each on 16 vCPUs (AMD EPYC, Intel Xeon).", "search for low forms with the learned potential PET-MAD and D3(BJ), 2 runs (92 to 97 atoms): 1,340 to 1,864 s each on 32 vCPUs (AMD EPYC, Intel Xeon).", "rev-vdW-DF2 single point in our DFT code, with a search for lower electronic states, 5 runs (92 to 105 atoms): 72 to 137 s each on 16 vCPUs (AMD EPYC, AMD EPYC 9755, Intel Xeon 6975P-C).", "RPBE single point in our DFT code, with a search for lower electronic states, 5 runs (92 to 105 atoms): 41 to 133 s each on 16 vCPUs (AMD EPYC, AMD EPYC 9755, Intel Xeon 6975P-C).", "HSE06-D3(BJ) single point in our DFT code, with a search for lower electronic states, 3 runs (97 to 105 atoms): 20 to 23 s each on one H100.", "ωB97M-V single point in our DFT code, with a search for lower electronic states, 3 runs (97 to 105 atoms): 52 to 58 s each on one H100.", "search for a molecule's low forms with the learned potential OrbMol-v2, 6 runs (2 to 18 atoms): 9 to 34 s each on 8 vCPUs (AMD EPYC, Intel Xeon).", "r²SCAN+rVV10 relaxation of a molecule in our DFT code, with the learned potential OrbMol-v2 choosing the steps, 6 runs (2 to 18 atoms): 12 to 45 s each on 16 vCPUs (AMD EPYC).", "r²SCAN+rVV10 single point of a molecule in our DFT code, with a search for lower electronic states, 6 runs (2 to 18 atoms): 32 to 104 s each on 8 vCPUs (AMD EPYC).", "rev-vdW-DF2 single point of a molecule in our DFT code, with a search for lower electronic states, 6 runs (2 to 18 atoms): 18 to 39 s each on 8 vCPUs (AMD EPYC).", "RPBE single point of a molecule in our DFT code, with a search for lower electronic states, 6 runs (2 to 18 atoms): 9 to 25 s each on 8 vCPUs (AMD EPYC).", "HSE06-D3(BJ) single point of a molecule in our DFT code, with a search for lower electronic states, 3 runs (2 to 14 atoms): 19 to 38 s each on 8 vCPUs (AMD EPYC).", "ωB97M-V single point of a molecule in our DFT code, with a search for lower electronic states, 2 runs (2 to 6 atoms): 66 to 80 s each on 8 vCPUs (AMD EPYC).", "HSE06-D3(BJ) single point in our DFT code, with a search for lower electronic states (92 atoms): 20 s on one H200.", "ωB97M-V single point in our DFT code, with a search for lower electronic states (92 atoms): 46 s on one H200.", "HSE06-D3(BJ) single point of a molecule in our DFT code, with a search for lower electronic states, 3 runs (5 to 18 atoms): 10 to 11 s each on one H200.", "ωB97M-V single point of a molecule in our DFT code, with a search for lower electronic states, 3 runs (13 to 18 atoms): 18 to 20 s each on one H200.", "ωB97M-V single point of a molecule in our DFT code, with a search for lower electronic states (5 atoms): 17 s on one H100.", "HSE06-D3(BJ) single point in our DFT code, with a search for lower electronic states (92 atoms): 822 s on 16 vCPUs (AMD EPYC 9755).", "ωB97M-V single point in our DFT code, with a search for lower electronic states (92 atoms): 2,588 s on 16 vCPUs (AMD EPYC).", "a run of our DFT code that needed more memory (14 atoms): 55 s on 8 vCPUs (AMD EPYC)."]}